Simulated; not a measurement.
{"formula": "C22H20CoN6O10", "space_group": "P-1", "property": "relaxed structure and formation energy", "method": {"name": "r²SCAN+rVV10", "program": "dft", "known_error": "On molecular and organic crystals with hydrogen in our tests, none with a Hubbard U, it put 14 formation energies 0.1 eV per atom below their measured enthalpies, and made volumes 5% too small, on average. Its competing phases and elements may have used any of our builds. Put on one zero, their energies agreed within 0.13 meV per atom in nine of ten, but about one magnetic run in fifty ended in another state."}, "notes": ["The hull is built from a list of measured and predicted phases of these elements, in the same method. Most of those were relaxed by a learned potential and then loosely by DFT, which in a few left the potential's cell as it was.", "In our tests the cohesive energies of 22 transition metals missed by 0.4 eV per atom on average, and a compound carries its elements' errors in proportion.", "The formation energy leaves out zero-point energy, which matters with so much hydrogen, and in our tests those of compounds rich in N–H bonds lay 0.06 to 0.19 eV per atom below their measured enthalpies.", "The cohesive energy is relative to free atoms, and not to free molecules.", "An organic compound can lie far above the hull and still keep, since its bonds change only over high barriers.", "The groups are judged by their atoms' distances, and leave out bonds to metals.", "A label such as C1 counts that element's sites, in the structure's order.", "The formation energy is relative to ferromagnetic fcc Co (lower in r²SCAN+rVV10 than its usual form), graphite, O₂ molecules, N₂ molecules and H₂ molecules.", "Our list of phases has no other structure of this formula, so none was compared.", "Without a U, the gap in r²SCAN+rVV10 of a compound with moments on an open d shell can be several times too narrow.", "r²SCAN+rVV10 can choose the wrong magnetic order, or give one to a crystal that really has none."], "caution": "Some of these results are doubtful; see the notes after them.", "structure": {"cell": {"a": 4.912, "b": 6.427, "c": 18.702, "alpha": 80.95, "beta": 82.6, "gamma": 70.05}, "sites": [["Co", "1a", 0, 0, 0], ["C", "2i", 0.0532, 0.704, 0.1329], ["C", "2i", 0.0635, 0.0785, 0.4984], ["C", "2i", 0.1026, 0.4603, 0.2603], ["C", "2i", 0.1406, 0.6355, 0.2029], ["C", "2i", 0.1155, 0.373, 0.9106], ["C", "2i", 0.187, 0.1208, 0.5589], ["C", "2i", 0.2063, 0.9893, 0.6265], ["C", "2i", 0.2832, 0.9167, 0.1536], ["C", "2i", 0.298, 0.2979, 0.5506], ["C", "2i", 0.3374, 0.0365, 0.68], ["C", "2i", 0.4236, 0.3339, 0.6076], ["O", "2i", 0.0395, 0.6654, 0.7562], ["O", "2i", 0.1648, 0.2692, 0.9734], ["O", "2i", 0.198, 0.4322, 0.3192], ["O", "2i", 0.2039, 0.5333, 0.8834], ["O", "2i", 0.3802, 0.7902, 0.9522], ["N", "2i", 0.1447, 0.8798, 0.1032], ["N", "2i", 0.285, 0.7734, 0.2142], ["N", "2i", 0.4465, 0.2042, 0.6713], ["H", "2i", 0.0817, 0.1833, 0.4475], ["H", "2i", 0.109, 0.6159, 0.8073], ["H", "2i", 0.1233, 0.8509, 0.6381], ["H", "2i", 0.2869, 0.4055, 0.4994], ["H", "2i", 0.3461, 0.6689, 0.9324], ["H", "2i", 0.3867, 0.043, 0.1463], ["H", "2i", 0.3856, 0.7696, 0.2627], ["H", "2i", 0.3569, 0.9345, 0.7324], ["H", "2i", 0.5118, 0.4691, 0.6036], ["H", "2i", 0.5518, 0.7352, 0.9805]], "relaxed_in": "r²SCAN+rVV10", "before_relaxation": {"source": "a measured one from the Crystallography Open Database", "space_group": "P-1", "cell": {"a": 5.038, "b": 6.641, "c": 18.578, "alpha": 81.14, "beta": 82.46, "gamma": 73.14}, "sites": [["Co", "1a", 0, 0, 0], ["C", "2i", 0.031, 0.7157, 0.1328], ["C", "2i", 0.062, 0.075, 0.5006], ["C", "2i", 0.087, 0.468, 0.2605], ["C", "2i", 0.117, 0.644, 0.2036], ["C", "2i", 0.135, 0.3623, 0.9105], ["C", "2i", 0.19, 0.118, 0.5591], ["C", "2i", 0.228, 0.982, 0.6254], ["C", "2i", 0.263, 0.918, 0.1563], ["C", "2i", 0.298, 0.29, 0.5509], ["C", "2i", 0.358, 0.03, 0.6757], ["C", "2i", 0.422, 0.327, 0.6082], ["O", "2i", 0.056, 0.6538, 0.7571], ["O", "2i", 0.1795, 0.2597, 0.973], ["O", "2i", 0.186, 0.438, 0.3169], ["O", "2i", 0.22, 0.5218, 0.8842], ["O", "2i", 0.3695, 0.7947, 0.9516], ["N", "2i", 0.123, 0.8881, 0.1056], ["N", "2i", 0.269, 0.7767, 0.215], ["N", "2i", 0.461, 0.192, 0.6692], ["H", "2i", 0.0659, 0.1663, 0.4573], ["H", "2i", 0.1069, 0.6102, 0.7982], ["H", "2i", 0.1643, 0.8621, 0.6338], ["H", "2i", 0.2885, 0.3804, 0.5072], ["H", "2i", 0.338, 0.6864, 0.9392], ["H", "2i", 0.3486, 0.0264, 0.1513], ["H", "2i", 0.3518, 0.7691, 0.2533], ["H", "2i", 0.3772, 0.9399, 0.7195], ["H", "2i", 0.4794, 0.4495, 0.6038], ["H", "2i", 0.499, 0.7555, 0.98]]}}, "values": {"formation_energy_eV_per_atom": -0.408, "energy_above_hull_meV_per_atom": 177, "cohesive_energy_eV_per_atom": 5.13, "band_gap_eV": 1.23, "gap_is_direct": true, "least_direct_gap_eV": 1.23, "density_g_per_cm3": 1.79, "volume_Å3_per_atom": 9.26, "magnetic_order": "ferromagnetic", "kind_of_order_is_decided_in_this_method": false, "net_moment_μB_per_formula_unit": 3.0, "covalent_groups_of_non_metals_per_formula_unit": {"C5H3N2O4": 2, "C12H10N2": 1, "H2O": 2}, "dimensions_of_bonding": 0, "is_polar": false, "nearest_neighbours_Å": {"O–H": 0.98, "C–H": 1.08, "N–H": 1.08, "C–O": 1.22, "C–N": 1.32, "C–C": 1.35, "Co–N": 2.08}, "neighbours": {"Co": "2 N at 2.08 Å and 4 O (2 at 2.08 and 2 at 2.12 Å) [CoN₂O₄ octahedron, angles 80 to 100°]", "C1 and C4": "1 N at 1.36 to 1.37 Å and 2 C at 1.39 to 1.47 Å", "C2, C7 and C9": "1 H at 1.08 to 1.09 Å and 2 C at 1.35 to 1.45 Å (C–C–C 119 to 125°)", "C3 and C5": "2 O at 1.22 to 1.32 Å (122 to 124° apart) and 1 C at 1.47 Å", "C6": "3 C (2 at 1.40 and 1 at 1.45 Å)", "C8": "1 H at 1.08 Å and 2 N at 1.32 and 1.34 Å (N–C–N 111°)", "C10 and C11": "1 H at 1.08 to 1.09 Å, 1 N at 1.34 Å and 1 C at 1.38 Å (N–C–C 123°)", "O1": "1 H at 1.02 Å and 1 C at 1.32 Å", "O2": "1 C at 1.26 Å and 1 Co at 2.12 Å (C–O–Co 114°)", "O3 and O4": "1 C at 1.22 to 1.26 Å", "O5": "2 H at 0.98 Å (112° apart) and 1 Co at 2.08 Å", "N1": "2 C at 1.32 and 1.37 Å (106° apart) and 1 Co at 2.08 Å", "N2": "1 H at 1.08 Å and 2 C at 1.34 and 1.36 Å (C–N–C 108°)", "N3": "2 C at 1.34 Å (118° apart)", "H1, H3, H4, H6, H8 and H9": "1 C at 1.08 to 1.09 Å", "H2, H5 and H10": "1 O at 0.98 to 1.02 Å, facing 1 O at 1.51 to 1.72 Å (O–H···O 161 to 177°)", "H7": "1 N at 1.08 Å, facing 1 N at 1.63 Å (N–H···N 171°)"}, "lowest_mixture_of_other_formulas": [{"formula": "NH4CH2O2N", "space_group": "Ibam", "share_of_atoms": 0.466, "formation_energy_eV_per_atom": -0.731, "structure_is_from": "the Materials Project"}, {"formula": "C", "share_of_atoms": 0.307}, {"formula": "NH4HCO3", "space_group": "Pccn", "share_of_atoms": 0.17, "formation_energy_eV_per_atom": -0.965, "structure_is_from": "the Materials Project"}, {"formula": "CoCO3", "space_group": "R-3c", "share_of_atoms": 0.034, "formation_energy_eV_per_atom": -1.426, "structure_is_from": "the Materials Project"}, {"formula": "Co3O4", "space_group": "Fd-3m", "share_of_atoms": 0.024, "formation_energy_eV_per_atom": -1.409, "structure_is_from": "the Materials Project"}], "energy_above_that_mixture_meV_per_atom": 177}, "measured": ["Measured at an unlisted temperature: a = 5.038 Å, b = 6.641 Å, c = 18.578 Å, α = 81.14°, β = 82.46° and γ = 73.14° (Mu et al., Journal of Solid State Chemistry, 2015; COD 1561934). The relaxed volume is 6.7% smaller. In the measured cell, the relaxed fractional coordinates put every atom but H within 0.13 Å of its measured place, and every H within 0.27 Å. A measured place of H is often rough, above all where it was found with X-rays, which hardly see H and put it too near the atom that it is bonded to."], "notes_on_the_results": {"notes": ["DFT reaches this structure both by itself and after a learned potential has taken the relaxation's first steps. No distortion of lower symmetry was looked for, except any that an order of spins or orbitals brings, so the crystal may be unstable against one.", "Another state ties with parallel spins, which are shown by convention.", "Its volume ends 7% smaller than in the measured structure from which it began. The calculation leaves out thermal and zero-point expansion.", "The strongest bonds, judged by their lengths, form separate CoC₁₀O₁₀N₄H₁₀ and C₁₂H₁₀N₂ groups, and the shortest contact between those is N–H at 1.63 Å. Between atoms other than H it is O–O at 2.66 Å.", "The magnetic order is undecided, since the lowest states are too close to rank with confidence.", "The magnetic order is in doubt, since the runs that ranked the orders may have filled the orbitals differently.", "The band gap is direct, at the zone-boundary point k = (0, 0.5, 0.5). Both edges of the gap belong to the minority spin. Here k is in the reciprocal axes of the conventional cell."]}, "run_times": {"relaxation_and_ground_state": ["The learned potential PET-OMat, first guess at the structure, which DFT may not use (59 atoms): 35 s on 4 vCPUs (AMD EPYC).", "r²SCAN+rVV10 single point, 19 runs: from 9 s (59 atoms, 20 k-points, light settings) to 64 s (118 atoms, 10 k-points, spin-polarised, light settings) on 16 vCPUs, summing to 8.2 min.", "r²SCAN+rVV10 relaxation, 11 runs (spin-polarised): from 28 s (59 atoms, 20 k-points, 2 steps) to 3.1 min (118 atoms, 48 k-points, 2 steps) on 16 vCPUs, summing to 13 min.", "r²SCAN+rVV10 relaxation, 4 runs (118 atoms, spin-polarised, 2 steps): from 6.2 min (12 k-points) to 18 min (40 k-points) on 32 vCPUs, summing to 44 min.", "r²SCAN+rVV10 single point, 2 runs (118 atoms, 40 k-points, spin-polarised): 9.3 to 11 min each on 32 vCPUs (Intel Xeon).", "r²SCAN+rVV10 single point with band energies, 3 runs (59 atoms, 70 k-points, spin-polarised): from 67 s (bands at 31 k-points) to 1.8 min (bands at 98 k-points) on 16 vCPUs, summing to 4.3 min.", "Together these used 41 vCPU-hours."]}}